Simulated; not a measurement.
{"formula": "La2OSeF2", "space_group": "R-3m", "property": "spin–orbit splittings at the band edges", "method": {"name": "r²SCAN with spin–orbit coupling", "program": "dft", "known_error": "In our tests on 11 semiconductors with no atom heavier than tellurium, r²SCAN's split-off energies were typically 5% under the measured ones (in Carrier and Wei, arXiv:cond-mat/0403409), while its gaps are usually too narrow, and its spin splittings have had only one test against measurement (Sakano et al., arXiv:1205.3005)."}, "notes": ["The bands, and so the gap, were made self-consistent with spin–orbit coupling, with no atom moved.", "The crystal has an inversion, which with time reversal keeps every level twofold, so no band's spins are split.", "Coordinates of k are in the reciprocal axes of the conventional cell.", "The remaining notes are on the crystal's structure and ground state.", "The gap in r²SCAN is typically 20 to 30% too narrow, by our tests."], "caution": "The crystal's structure or ground state is in some doubt; see the notes after the results.", "structure": {"cell": {"a": 4.154, "c": 44.635}, "sites": [["La", "6c", 0, 0, 0.1332], ["La", "6c", 0, 0, 0.2934], ["O", "6c", 0, 0, 0.1862], ["Se", "6c", 0, 0, 0.4207], ["F", "6c", 0, 0, 0.0358], ["F", "6c", 0, 0, 0.348]], "relaxed_in": "r²SCAN", "starting_structure": "a calculated one from the Open Quantum Materials Database"}, "values": {"r²SCAN_gap_without_the_coupling_eV": 3.07, "r²SCAN_gap_with_the_coupling_eV": 2.95, "valence_top_at": "Γ", "conduction_bottom_at": "near k = (0.33, 0.33, 0)", "valence_spin_splitting_meV": 0, "valence_spin_splitting_coefficient_α_eV_Å": 0, "conduction_spin_splitting_meV": 0, "conduction_spin_splitting_coefficient_α_eV_Å": 0}, "ground_state": {"method": "r²SCAN", "program": "dft", "energy_above_hull_meV_per_atom": 16, "magnetic_order": "none"}, "notes_on_the_results": {"notes": ["Without the coupling, neither edge is a threefold level that lies clear of the other bands, so no split-off energy is given.", "The remaining notes are on the crystal's structure and ground state.", "The crystal lies 16 meV per atom above another structure of this formula, one from OQMD in space group P6_3/m."]}, "run_times": {"this_property": ["r²SCAN+SOC single point with band energies (12 atoms, 49 k-points, with a search for the band edges): 79 s on 16 vCPUs (AMD EPYC)."]}}